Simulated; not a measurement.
{"formula": "HfZrS", "space_group": "C2/m", "property": "electric field gradients and quadrupole couplings", "method": {"name": "r²SCAN", "program": "dft", "known_error": "In our tests on 74 crystals, 83 quadrupole couplings of various elements lay typically 10% from the measured ones, and within 25% four times in five, though small ones can be far off."}, "notes": ["The gradients are for atoms at rest. Vzz is the tensor's principal value of largest size. A coupling is the size of eQVzz/h, for the isotope's tabulated quadrupole moment Q (Stone, IAEA, INDC(NDS)-0833, 2021).", "Spin–orbit coupling is left out, which can move the gradients at and beside Hf. In our tests it moved some heavy elements' by next to nothing, and Bi's in Bi₂Se₃ by over half."], "caution": "Some of these results are doubtful; see the notes after them.", "values": {"sites": {"Hf": {"Vzz_1e21_V_per_m2": -2.59, "asymmetry": 0.39, "isotope": "177Hf", "quadrupole_coupling_size_MHz": 211, "highest_NQR_line_MHz": 44.6}, "Zr": {"Vzz_1e21_V_per_m2": -1.03, "asymmetry": 0.54, "isotope": "91Zr", "quadrupole_coupling_size_MHz": 4.38, "highest_NQR_line_MHz": 1.25}, "S": {"Vzz_1e21_V_per_m2": 0.05, "asymmetry": 0.84, "Vzz_axis": "at 64° to its shortest bond (to Hf)", "isotope": "33S", "quadrupole_coupling_size_MHz": 0.079, "highest_NQR_line_MHz": 0.044}}}, "structure": {"cell": {"a": 12.856, "b": 3.476, "c": 6.02, "beta": 117.93}, "sites": [["Hf", "4i", 0.1048, 0, 0.4386], ["Zr", "4i", 0.3934, 0, 0.0601], ["S", "4i", 0.2511, 0, 0.2558]], "relaxed_in": "r²SCAN", "starting_structure": "a calculated one from the Alexandria database"}, "ground_state": {"method": "r²SCAN", "program": "dft", "energy_above_hull_meV_per_atom": 48, "magnetic_order": "none"}, "notes_on_the_results": {"notes": ["At S, a coarser mesh of k-points changes the gradient by 17%.", "By Löwdin's projections, S's p orbital along the axis of Vzz holds 1.53 electrons, and the two across it 1.54 each on average. These counts move charge from anions to cations, so they compare only between sites with like neighbours, and to about 0.03 electron. In our tests an imbalance of under 0.2 electron followed the gradient poorly.", "At Hf and Zr, a coarser mesh of k-points may change the gradient by up to a quarter, or by 0.04 × 10²¹ V/m² where it is small.", "Where the asymmetry is near 1, Vzz's sign and axis say little."]}, "run_times": {"this_property": ["r²SCAN single point with electric field gradients, 2 runs (6 atoms): 18 s (1,620 k-points) and 36 s (3,645 k-points) on 16 vCPUs.", "r²SCAN single point (6 atoms, 768 k-points): 27 s on 4 vCPUs (AMD EPYC).", "Together these used 16 vCPU-minutes."]}}